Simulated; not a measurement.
{"formula": "Ba2InGaN", "space_group": "P2_1/m", "property": "relaxed structure and formation energy", "method": {"name": "r²SCAN+rVV10", "program": "dft"}, "notes": ["A learned potential took the relaxation's first steps, and DFT finished it. No distortion of lower symmetry was looked for, except any that an order of spins or orbitals brings, so the crystal may be unstable against one.", "The hull is built from a list of measured and predicted phases of these elements, in the same method. Most of those were relaxed by a learned potential and then loosely by DFT, which in a few left the potential's cell as it was.", "The states at the Fermi level are averaged over about 0.1 eV.", "A label such as Ba1 counts that element's sites, in the structure's order.", "The formation energy is relative to bcc Ba, fcc In, α-Ga and N₂ molecules.", "Our list of phases has no other structure of this formula, so none was compared."], "structure": {"cell": {"a": 7.656, "b": 4.179, "c": 9.708, "beta": 108.97}, "sites": [["Ba", "2e", 0.1888, 0.25, 0.3719], ["Ba", "2e", 0.1946, 0.25, 0.9631], ["In", "2e", 0.671, 0.25, 0.2997], ["Ga", "2e", 0.5643, 0.25, 0.7666], ["N", "2e", 0.8239, 0.25, 0.8345]], "relaxed_in": "r²SCAN+rVV10", "before_relaxation": {"source": "a calculated one from the Alexandria database", "space_group": "P2_1/m", "cell": {"a": 7.723, "b": 4.295, "c": 9.806, "beta": 109.17}, "sites": [["Ba", "2e", 0.1923, 0.25, 0.3737], ["Ba", "2e", 0.1962, 0.25, 0.9637], ["In", "2e", 0.6726, 0.25, 0.2996], ["Ga", "2e", 0.5651, 0.25, 0.7664], ["N", "2e", 0.8252, 0.25, 0.8344]]}}, "values": {"formation_energy_eV_per_atom": -0.643, "energy_above_hull_meV_per_atom": 46, "cohesive_energy_eV_per_atom": 3.63, "band_gap_eV": 0.0, "states_at_fermi_level_per_eV_per_atom": 0.39, "unenhanced_sommerfeld_coefficient_mJ_per_K2_per_mol_of_atoms": 0.92, "density_g_per_cm3": 5.35, "volume_Å3_per_atom": 29.37, "magnetic_order": "none", "dimensions_of_bonding": 3, "is_polar": false, "nearest_neighbours_Å": {"Ga–N": 1.88, "Ba–N": 2.7, "In–Ga": 2.7}, "neighbours": {"Ba1": "2 N at 2.87 Å (93° apart), 2 Ga at 3.38 Å and 3 In (2 at 3.67 and 1 at 3.79 Å)", "Ba2": "3 N (1 at 2.70 and 2 at 2.90 Å), 2 Ga at 3.39 Å and 2 In at 3.69 Å", "In": "2 Ga at 2.70 Å (102° apart) and 5 Ba (2 at 3.67, 2 at 3.69 and 1 at 3.79 Å)", "Ga": "1 N at 1.88 Å, 2 In at 2.70 Å and 4 Ba (2 at 3.38 and 2 at 3.39 Å)", "N": "1 Ga at 1.88 Å and 5 Ba (1 at 2.70, 2 at 2.87 and 2 at 2.90 Å) [NGaBa₅ octahedron, angles 87 to 97°]"}, "shortest_distances_of_other_pairs_Å": {"Ba–Ba": 3.89}, "lowest_mixture_of_other_formulas": [{"formula": "Ba6In5N", "space_group": "R-3c", "share_of_atoms": 0.4, "formation_energy_eV_per_atom": -0.642, "structure_is_from": "the Materials Project"}, {"formula": "Ba3Ga2N4", "space_group": "Pnna", "share_of_atoms": 0.375, "formation_energy_eV_per_atom": -0.792, "structure_is_from": "the Materials Project"}, {"formula": "BaGa2", "space_group": "P6/mmm", "share_of_atoms": 0.175, "formation_energy_eV_per_atom": -0.582, "structure_is_from": "the Materials Project"}, {"formula": "BaIn2", "space_group": "Imma", "share_of_atoms": 0.05, "formation_energy_eV_per_atom": -0.664, "structure_is_from": "the Materials Project"}], "energy_above_that_mixture_meV_per_atom": 46}, "notes_on_the_results": {"notes": ["Through its 2 N, Ba1 shares an edge with 1 Ba, and corners with 6 Ba (Ba–N–Ba 93 to 175°). Through its 3 N, Ba2 shares edges with 3 Ba, and corners with 6 Ba (Ba–N–Ba 92 to 175°). That count leaves out In and Ga.", "No moments survive from a start with parallel spins. The first, coarse run had moments, which died in the relaxation."], "on_the_method": {"known_error": "On compounds with a large volume per atom in our tests, it missed measured formation enthalpies by 0.06 eV per atom and volumes by 1.7% on average. Its competing phases and elements may have used any of our builds. Put on one zero, their energies agreed within 0.13 meV per atom in nine of ten, but about one magnetic run in fifty ended in another state."}}, "run_times": {"relaxation_and_ground_state": ["The learned potential PET-MAD, first guess at the structure, which DFT may not use (10 atoms): 10 s on 4 vCPUs (AMD EPYC).", "r²SCAN+rVV10 single point, 2 runs (10 atoms): 14 s (120 k-points, light settings) and 28 s (36 k-points, spin-polarised) on 4 vCPUs (AMD EPYC).", "r²SCAN+rVV10 single point, 2 runs (10 atoms): 10 s (120 k-points, spin-polarised, light settings) and 11 s (300 k-points) on 16 vCPUs (AMD EPYC).", "r²SCAN+rVV10 relaxation, 2 runs (10 atoms, 140 k-points, spin-polarised, 7 steps): 31 to 39 s each on 16 vCPUs (AMD EPYC).", "r²SCAN+rVV10 single point with band energies (10 atoms, 144 k-points, bands at 234 k-points): 17 s on 16 vCPUs (AMD EPYC).", "Together these used 32 vCPU-minutes."]}}